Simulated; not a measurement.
{"formula": "Ca2Pd2Pt2As3", "space_group": "I-4m2", "property": "relaxed structure and formation energy", "method": {"name": "r²SCAN", "program": "our DFT code", "known_error": "On compounds other than oxides and halides in our tests, it missed measured formation enthalpies by 0.06 eV per atom and volumes by 1.6% on average. Its competing phases and elements may have used any of our builds. Put on one zero, their energies agreed within 0.13 meV per atom in nine of ten, but about one magnetic run in fifty ended in another state."}, "notes": ["A learned potential took the relaxation's first steps, and DFT finished it. No distortion of lower symmetry was looked for, except any that an order of spins or orbitals brings, so the crystal may be unstable against one.", "The values with spin–orbit coupling rest on a further run, with no atom moved. All the others leave it out. In our tests on six compounds, our DFT code and VASP differed by 0.01 eV per atom on average in the coupling's effect on the formation energy.", "The hull is built from a list of measured and predicted phases of these elements, in the same method. Most of those were relaxed by a learned potential and then loosely by DFT, which in a few left the potential's cell as it was.", "In our tests the cohesive energies of 22 transition metals missed by 0.4 eV per atom on average, and a compound carries its elements' errors in proportion.", "The states at the Fermi level are averaged over about 0.1 eV.", "A label such as As1 counts that element's sites, in the structure's order.", "Our list of phases has no other structure of this formula, so none was compared."], "structure": {"cell": {"a": 4.203, "c": 20.091}, "sites": [["Ca", "4e", 0, 0, 0.1295], ["Pd", "4f", 0, 0.5, 0.4995], ["Pt", "4e", 0, 0, 0.3075], ["As", "2c", 0, 0.5, 0.25], ["As", "4e", 0, 0, 0.4266]], "relaxed_in": "r²SCAN", "before_relaxation": {"source": "a calculated one, made by putting other elements into a structure from the Materials Project or the Crystallography Open Database and relaxing it with the learned potential PET-OMat", "space_group": "I-4m2", "cell": {"a": 4.212, "c": 20.449}, "sites": [["Ca", "4e", 0, 0, 0.1315], ["Pd", "4f", 0, 0.5, 0.5], ["Pt", "4e", 0, 0, 0.3091], ["As", "2c", 0, 0.5, 0.25], ["As", "4e", 0, 0, 0.4272]]}}, "values": {"formation_energy_eV_per_atom": -0.906, "energy_above_hull_meV_per_atom": 5, "cohesive_energy_eV_per_atom": 4.5, "band_gap_eV": 0.0, "states_at_fermi_level_per_eV_per_atom": 0.36, "unenhanced_sommerfeld_coefficient_mJ_per_K2_per_mol_of_atoms": 0.85, "density_g_per_cm3": 8.5, "volume_Å3_per_atom": 19.72, "magnetic_order": "none", "formation_energy_with_spin_orbit_eV_per_atom": -0.887, "band_gap_with_spin_orbit_eV": 0.0, "states_at_fermi_level_with_spin_orbit_per_eV_per_atom": 0.36, "dimensions_of_bonding": 3, "is_polar": false, "nearest_neighbours_Å": {"Pt–As": 2.39, "Pd–As": 2.56, "Ca–As": 3.18}, "neighbours": {"Ca": "6 As (4 at 3.18 and 2 at 3.21 Å) [CaAs₆ trigonal prism]", "Pd": "4 As (2 at 2.56 and 2 at 2.57 Å) and 4 Pd at 2.97 Å [PdAs₄ square, angles 70 to 110°]", "Pt": "3 As (1 at 2.39 and 2 at 2.40 Å) [PtAs₃ trigonal plane]", "As1": "4 Pt at 2.40 Å and 4 Ca at 3.21 Å", "As2": "1 Pt at 2.39 Å, 4 Pd (2 at 2.56 and 2 at 2.57 Å) and 4 Ca at 3.18 Å"}, "shortest_distances_of_other_pairs_Å": {"Ca–Pt": 3.23, "Ca–Pd": 3.34, "Pt–Pt": 3.76}, "lowest_mixture_of_other_formulas": [{"formula": "CaPtAs", "space_group": "I4_1md", "share_of_atoms": 0.417, "formation_energy_eV_per_atom": -1.153, "structure_is_from": "Alexandria"}, {"formula": "CaPd4As2", "space_group": "P4_2/mnm", "share_of_atoms": 0.389, "formation_energy_eV_per_atom": -0.704, "structure_is_from": "Alexandria"}, {"formula": "CaPt4As6", "space_group": "C2/c", "share_of_atoms": 0.153, "formation_energy_eV_per_atom": -0.748, "structure_is_by_analogy": true}, {"formula": "CaPt2", "space_group": "Fd-3m", "share_of_atoms": 0.042, "formation_energy_eV_per_atom": -1.024, "structure_is_from": "the Materials Project"}], "energy_above_that_mixture_meV_per_atom": 5}, "notes_on_the_results": {"notes": ["Through its 6 As, Ca shares faces with 2 Ca, edges with 2 Ca, 4 Pd and 5 Pt, and corners with 8 Ca (Ca–As–Ca 125 to 138°), 8 Pd and 2 Pt. Through its 4 As, Pd shares edges with 4 Ca and 6 Pd, and corners with 8 Ca and 4 Pt. Through its 3 As, Pt shares edges with 5 Ca, and corners with 2 Ca, 4 Pd and 6 Pt (Pt–As–Pt 103 to 122°).", "The formation energy is relative to fcc Ca, fcc Pd (ferromagnetic in r²SCAN, unlike the real metal; the moments lower that metal by about 10 meV per Pd atom), fcc Pt and black As (not its usual form).", "No lower state came from starting with parallel spins."]}, "run_times": {"relaxation_and_ground_state": ["Our DFT code, r²SCAN single point, 5 runs (9 atoms): from 11 s (243 k-points, light settings) to 22 s (576 k-points) on 4 vCPUs (AMD EPYC), summing to 84 s.", "Our DFT code, r²SCAN relaxation (9 atoms, 243 k-points, 5 steps): 28 s on 4 vCPUs (AMD EPYC).", "Our DFT code, r²SCAN relaxation (9 atoms, 576 k-points, 4 steps): 15 s on 16 vCPUs (AMD EPYC).", "Our DFT code, r²SCAN single point with band energies (9 atoms, 256 k-points, bands at 119 k-points): 24 s on 16 vCPUs (Intel Xeon).", "Our DFT code, r²SCAN single point with density of states (9 atoms, 147 k-points, 1,176-point k-mesh for the density of states): 29 s on 4 vCPUs (AMD EPYC).", "Our DFT code, r²SCAN+SOC single point with density of states (9 atoms, 147 k-points, 1,176-point k-mesh for the density of states): 31 s on 16 vCPUs (AMD EPYC).", "Together these used 28 vCPU-minutes."]}}